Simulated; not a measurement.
{"formula": "Y2RhB10", "space_group": "Pbam", "property": "surface energy and work function", "of": {"face": "(1 0 0)", "terminations": ["half a plane of B, with 2 B at 0.36 Å beneath it as cut", "half a plane of B, with Y at 0.09 Å beneath it as cut"]}, "method": {"name": "r²SCAN on a slab", "program": "dft", "known_error": "In our r²SCAN tests, work functions were 0.2 eV too low on average and up to 0.7 (37 faces of 16 crystals), and five elements' mean surface energies within 21% of measurement; compounds' are untested."}, "notes": ["The surface stress is rough: in our test on one face of a metal, it went from 0.8 to 1.9 N/m with the mesh and the thickness.", "The cut leaves half of one plane on each side, and a face that ends in a whole plane can have very different values.", "The cut breaks 42.6 Y–B (2.86 to 3.04 Å), 19.2 B–B (1.74 to 1.77 Å), 8.5 Y–Rh (3.08 Å) and 6.4 Rh–B (2.21 Å) bonds per nm², for the two new faces together.", "The slab's two sides differ, so its energy and stress are their means, and any pair of numbers is in the order of the terminations.", "The slab is bare and stoichiometric. A learned potential (PET-OMat) chose its cut and starting positions, from which r²SCAN relaxed it, with its middle held. A reconstruction may have been missed, and no other thickness was tried."], "structure": {"cell": {"a": 5.66, "b": 11.291, "c": 4.155}, "sites": [["Y", "4g", 0.2017, 0.3643, 0], ["Rh", "2b", 0, 0, 0.5], ["B", "4h", 0.0537, 0.1924, 0.5], ["B", "4h", 0.1194, 0.5424, 0.5], ["B", "4h", 0.1385, 0.6975, 0.5], ["B", "8i", 0.2183, 0.1186, 0.1988]], "relaxed_in": "r²SCAN", "starting_structure": "a calculated one from the Alexandria database", "slab": {"atoms": 104, "thickness_A": 11.3, "surface_cell": {"a": 8.31, "b": 11.29, "gamma": 90.0}}}, "values": {"mean_surface_energy_J_per_m2": 2.51, "work_function_eV": [4.16, 4.02], "mean_tensile_surface_stress_averaged_over_directions_N_per_m": 0.6, "outer_atoms_move_out_from_slab_middle_A": [{"B": -0.29}, {"B": -0.2}]}, "ground_state": {"method": "r²SCAN", "program": "dft", "energy_above_hull_meV_per_atom": 0, "magnetic_order": "none"}, "notes_on_the_results": {"notes": ["Another cut of this face gives 2.63 J/m², as the mean of its two sides."]}, "run_times": {"this_property": ["The learned potential PET-OMat, first guess at the structure, which DFT may not use (26 atoms): 9 s on 4 vCPUs (AMD EPYC).", "The learned potential PET-OMat, screening and relaxations of candidate slabs, 4 runs: from 90 s (at most 112 atoms, 1 face) to 5.3 min (at most 112 atoms, 12 faces) on 16 vCPUs, summing to 13 min.", "r²SCAN relaxation in a fixed cell, 4 runs (cell with vacuum): from 18 s (26 atoms, 63 k-points, 6 steps) to 6.0 min (104 atoms, 20 k-points, 7 steps) on 16 vCPUs (Intel Xeon), summing to 14 min.", "r²SCAN single point, 8 runs: from 30 s (26 atoms, 780 k-points) to 2.3 min (104 atoms, 35 k-points, cell with vacuum) on 16 vCPUs (Intel Xeon), summing to 10 min.", "Together these used 9.8 vCPU-hours.", "These runs were for 4 cuts of its faces together."]}}